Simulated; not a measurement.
{"formula": "NdP3O9·3H2O", "space_group": "P-6", "property": "second-order optical susceptibility", "method": {"name": "r²SCAN perturbation theory to third order, for the electrons at low frequency with the ions held", "program": "Our DFT code, with our own scripts for the figures over directions", "known_error": "In our tests on 17 crystals with gaps over 1.5 eV in r²SCAN, a main entry was typically 15% from the one measured with infrared light and at worst 3 times it, in NaNO₂, and small entries were far rougher."}, "notes": ["The response has local fields but no excitons, and keeps r²SCAN's own gap, which is about 6.2 eV on its k-mesh, though a mesh can miss the band edges.", "d is half of χ⁽²⁾, in Voigt's notation with x along a and z along c. Symmetry, and Kleinman's at low frequency, gives the entries that aren't listed, and all change sign in the inverted crystal.", "A powder's d is Kurtz and Perry's root mean square over orientations, which ignores phase matching. The largest d is a size, without its sign.", "Miller's ratio is the powder's d over the cube of the mean linear susceptibility.", "The groups that contain hydrogen are held in one orientation here. In a real crystal such groups often turn or are disordered, which can average their share of the effect away.", "The tests that give the known error had no compound of Nd.", "The remaining notes are on the crystal's structure and ground state.", "Nd is calculated as trivalent, with its 4f electrons held in the core, so their moment and levels are left out. Its PAW file is pslibrary's, regenerated with an added f projector that was set by agreement with VASP.", "The gap in r²SCAN is usually too narrow, but the 4f levels that are left out, above all Pr's and Tb's, can really lie inside a wide gap, and make the real one narrower still."], "values": {"powder_d_pm_per_V": 0.16, "largest_d_with_pump_and_harmonic_polarised_alike_pm_per_V": 0.24, "light_polarised_for_that_d": "at θ = 90° from z and φ = −23° from x", "d_pm_per_V": {"d22": -0.22, "d11": -0.08}, "refractive_indices_for_light_polarised": {"across c": 1.572, "along c": 1.621}, "miller_ratio_pm_per_V": 0.046}, "structure": {"cell": {"a": 6.657, "c": 6.105}, "sites": [["Nd", "1a", 0, 0, 0], ["H", "6l", 0.0402, 0.4909, 0.1249], ["P", "3k", 0.3848, 0.2772, 0.5], ["O", "3j", 0.0324, 0.3977, 0], ["O", "3k", 0.4764, 0.0964, 0.5], ["O", "6l", 0.2653, 0.2595, 0.2894]], "relaxed_in": "r²SCAN", "starting_structure": "a calculated one from the Materials Project"}, "ground_state": {"method": "r²SCAN", "program": "our DFT code", "energy_above_hull_meV_per_atom": 32, "magnetic_order_without_4f_moments": "none"}, "run_times": {"this_property": ["Our DFT code, r²SCAN DFPT Raman tensors and χ⁽²⁾ with their ground state (22 atoms, 3×3×3 k-mesh, 4×4×4 k-mesh for the field's response in a reduced basis): 11 min on 16 vCPUs (AMD EPYC)."]}}